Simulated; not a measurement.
{"formula": "Sc5Rh4Ir", "space_group": "P4/mmm", "property": "electric field gradients and quadrupole couplings", "method": {"name": "r²SCAN", "program": "dft", "known_error": "These runs use's own PAW data, which differ from the ground state's."}, "notes": ["The gradients are for atoms at rest. Vzz is the tensor's principal value of largest size. A coupling is the size of eQVzz/h, for the isotope's tabulated quadrupole moment Q (Stone, IAEA, INDC(NDS)-0833, 2021). A site's number counts its element's sites in the structure's order.", "Spin–orbit coupling is left out, which can move the gradients at and beside Ir. In our tests it moved some heavy elements' by next to nothing, and Bi's in Bi₂Se₃ by over half."], "caution": "Some of these results are doubtful; see the notes after them.", "structure": {"cell": {"a": 3.208, "c": 16.067}, "sites": [["Sc", "1a", 0, 0, 0], ["Sc", "2g", 0, 0, 0.1996], ["Sc", "2g", 0, 0, 0.3995], ["Rh", "2h", 0.5, 0.5, 0.0998], ["Rh", "2h", 0.5, 0.5, 0.299], ["Ir", "1d", 0.5, 0.5, 0.5]], "relaxed_in": "r²SCAN", "starting_structure": "a calculated one from the Alexandria database"}, "values": {"sites": {"Sc1": {"Vzz_1e21_V_per_m2": 0.07, "asymmetry": 0.0, "isotope": "45Sc", "quadrupole_coupling_size_MHz": 0.377, "highest_NQR_line_MHz": 0.081}, "Sc2": {"Vzz_1e21_V_per_m2": -0.02}, "Sc3": {"Vzz_1e21_V_per_m2": -0.06, "asymmetry": 0.0, "isotope": "45Sc", "quadrupole_coupling_size_MHz": 0.346, "highest_NQR_line_MHz": 0.074}, "Rh1": {"Vzz_1e21_V_per_m2": null}, "Rh2": {"Vzz_1e21_V_per_m2": 0.25, "asymmetry": 0.0}, "Ir": {"Vzz_1e21_V_per_m2": -1.52, "asymmetry": 0.0, "Vzz_axis": "along c", "isotope": "191Ir", "quadrupole_coupling_size_MHz": 29.9, "highest_NQR_line_MHz": 15.0}}}, "ground_state": {"method": "r²SCAN", "program": "dft", "energy_above_hull_meV_per_atom": 4, "magnetic_order": "none"}, "notes_on_the_results": {"notes": ["In 10²¹ V/m², Vzz comes out as +0.04 (asymmetry 0.00) at Rh1. That isn't given as a value, since it changes much with the k-points.", "At Ir, a coarser mesh of k-points changes the gradient by 8%.", "By Löwdin's projections in the DFT code, Ir's d orbitals hold 8.12 electrons, and dxy + dx²−y² − (dxz + dyz)/2 − dz² is −0.04, with z along the axis of Vzz. These counts move charge from anions to cations, so they compare only between sites with like neighbours, and to about 0.03 electron. A positive imbalance makes Vzz more positive, but uneven p orbitals, which aren't counted, often outweigh it.", "The gradient at Ir is less sure than the known error says.", "At Sc1, Sc2, Sc3 and Rh2, a coarser mesh of k-points may change the gradient by up to a quarter, or by 0.04 × 10²¹ V/m² where it is small.", "At Sc2 the asymmetry comes out as 0.00, and 45Sc's coupling and highest NQR line as 0.108 and 0.023 MHz. Only Vzz is given as a value, and it shows only that the gradient is near zero, since in a metal so small a one may be mostly the k-mesh's noise."]}, "run_times": {"this_property": ["r²SCAN single point with electric field gradients (10 atoms, 2,400 k-points): 2.1 min on 4 vCPUs (Intel Xeon).", "r²SCAN single point with electric field gradients on a coarser k-mesh as a check (10 atoms, 1,176 k-points): 70 s on 4 vCPUs (Intel Xeon).", "r²SCAN single point (10 atoms, 512 k-points): 25 s on 4 vCPUs (AMD EPYC).", "Together these used 15 vCPU-minutes."]}}